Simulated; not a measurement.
{"formula": "LaRuAsO", "space_group": "P4/nmm", "property": "plasma frequency and Fermi velocity", "method": {"name": "r²SCAN", "program": "The DFT code and BoltzTraP2 26.3.1", "known_error": "In our tests on 28 metals, its plasma frequencies missed the measured ones by 13% in the median and were mostly too high, most of all in the magnets Fe and FeSn, at 1.7 and 2.6 times the measured."}, "notes": ["BoltzTraP2 interpolated the bands from 864 irreducible k-points. The sums over the Fermi surface are at 300 K, without spin–orbit coupling. The plasma frequency is Drude's, unscreened. All electrons are taken to have one mean free path λ, which isn't calculated. Correlations that make electrons heavier are left out."], "caution": "The crystal's structure or ground state is in some doubt; see the notes after the results.", "values": {"plasma_frequency_eV": 2.54, "rms_fermi_velocity_1e5_m_per_s": 4.54, "resistivity_times_mean_free_path_1e-16_ohm_m2": 37.1, "lowest_plasma_frequency_eV": 0.27, "highest_plasma_frequency_eV": 3.1, "resistivity_times_mean_free_path_along_best_axis_1e-16_ohm_m2": 24.8, "resistivity_times_mean_free_path_along_worst_axis_1e-16_ohm_m2": null}, "structure": {"origin_choice": 2, "cell": {"a": 4.121, "c": 8.586}, "sites": [["La", "2c", 0.25, 0.25, 0.3603], ["Ru", "2a", 0.75, 0.25, 0], ["As", "2c", 0.25, 0.25, 0.8513], ["O", "2b", 0.75, 0.25, 0.5]], "relaxed_in": "r²SCAN", "starting_structure": "a calculated one from the Alexandria database"}, "ground_state": {"method": "r²SCAN", "program": "dft", "energy_above_hull_meV_per_atom": 0, "magnetic_order": "none"}, "notes_on_the_results": {"notes": ["The plasma frequency is 3.10 eV in the ab plane and 0.27 along c, with a root mean square of 2.54. On their own k-mesh, these sums have 0.22 states per eV and atom at the Fermi level.", "The resistivity times λ is 24.8 × 10⁻¹⁶ Ω m² in the ab plane and 3800 along c, with a harmonic mean of 37.1. A product of over 999 isn't given as a value, since it is only rough, and the k-mesh's noise can make it far too low.", "The remaining notes are on the crystal's structure and ground state.", "Learned potentials relaxed some other structures of this formula and put them higher, and DFT didn't calculate them, so one may still be lower."]}, "run_times": {"this_property": ["r²SCAN single point with band energies, 2 runs (8 atoms, 294 k-points): 17 s (bands at 60 k-points) and 17 s (bands at 147 k-points) on 4 vCPUs (AMD EPYC).", "r²SCAN single point with band energies, 5 runs (8 atoms, 294 k-points): from 9 s (bands at 354 k-points) to 21 s (bands at 864 k-points) on 16 vCPUs (AMD EPYC), summing to 61 s.", "BoltzTraP2, band interpolation and Boltzmann transport, 4 runs (8 atoms, 6 bands): from 3 s (60 irreducible k-points) to 7 s (864 irreducible k-points) on 4 vCPUs (Intel Xeon), summing to 16 s.", "Together these used 20 vCPU-minutes."]}}